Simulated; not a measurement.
{"material": "amorphous Y₀.₇Ga₀.₃O₁.₅ on GaN", "family": "amorphous insulators on GaN and silicon carbide", "design": {"channel": "GaN", "host": "Y", "guest": "Ga", "share": 0.3, "nitrogen": 0}, "what": "one periodic stack of amorphous Y₀.₇Ga₀.₃O₁.₅ and GaN(0001), with two interfaces", "formula": "Ga133Y31H18N120O75", "method": "Quenched from the melt with the learned potential PET-MAD, and partly relaxed in r²SCAN with the channel's inner planes held. The barriers use this stack's line-up, HSE06 edges for the channel, and dielectric-dependent PBE0 edges for the vibrating glass. The channel is two mirrored halves, whose backs are capped with hydrogen and face each other across a gap.", "check_against_measurements": {"summary": "Barriers for holes were compared with 18 photoemission values from three groups, mostly of simple oxides on GaN. A change of insulator within one group's values was 0.63 eV off, against 1.03 eV for predicting no change, but among the metal oxides alone it was hardly better than predicting no change. Barriers for electrons failed the same check (1.6 eV off, no better than no change), and oxynitrides, the interface's own dipole and the other properties are unchecked.", "properties": {"barrier for holes": {"bar": "missed, with an error in a change of 0.63 eV, where 0.5 was allowed and predicting no change gives 1.03", "least_change_taken_as_resolved": "0.65 eV"}}, "failed": {"barrier for electrons": "an error in a change of 1.63 eV, against a bar of 0.50 and 1.60 for predicting no change"}}, "known_limit": "Against 12 measured cases on GaN and SiC, ten of this method's conduction edges were within about 0.8 eV, as often high as low. MgO's was about 3 eV too low, and that of an oxide of Al and Ti 1.5 eV too high. So a change in the barrier for electrons between insulators was no better than predicting none.", "caveats": ["By our own rule, a cell is partly crystallised if its cations' strongest Bragg peak is over half a perfect crystal's. Glassy ones have 0.15 to 0.4 of it, and some lie between.", "The hybrid's gaps of these glasses can miss those of real films by about 2 eV either way. Silica's is 9.9 eV against a measured 8.9 (Afanas'ev and Stesmans, 2000), and MgO's barriers on GaN are 2.3 eV for holes and 0.1 for electrons, against a measured 1.2 and 2.8 (Supardan and colleagues, 2019)."], "quench_ps": 13.8, "partly_crystallised": false, "strongest_bragg_peak_of_the_cations": 0.265, "barriers_ev": {"electrons": 0.827, "holes": 1.548}, "r2scan_gap_at_one_k_point_ev": 2.187, "largest_force_left_ev_angstrom": 0.053, "structure_from_learned_potential": {"lattice_angstrom": [[9.567, 5.524, 0.0], [-9.567, 5.524, 0.0], [0.0, 0.0, 47.315]], "sites_fractional": [["Ga", 0.9985, 0.4979, 0.5926], ["Ga", 0.1664, 0.8352, 0.5937], ["Ga", 0.9976, 0.0004, 0.5956], ["Ga", 0.1689, 0.3335, 0.5913], ["Ga", 0.3253, 0.6659, 0.5922], ["Ga", 0.3331, 0.1694, 0.5948], ["Ga", 0.4996, 0.5056, 0.5934], ["Ga", 0.6674, 0.8342, 0.593], ["Ga", 0.4988, 0.9977, 0.586], ["Ga", 0.6675, 0.332, 0.5949], ["Ga", 0.8424, 0.6714, 0.5929], ["Ga", 0.8338, 0.166, 0.5914], ["N", 0.1605, 0.6673, 0.5787], ["N", 0.3342, 0.0027, 0.5798], ["N", 0.1651, 0.164, 0.5797], ["N", 0.334, 0.5029, 0.5789], ["N", 0.4989, 0.8312, 0.5785], ["N", 0.5012, 0.3361, 0.5809], ["N", 0.6705, 0.6686, 0.5801], ["N", 0.8331, 0.9993, 0.5793], ["N", 0.6657, 0.1665, 0.5794], ["N", 0.8317, 0.4974, 0.5795], ["N", 0.0029, 0.8395, 0.5793], ["N", 0.0004, 0.3331, 0.5786], ["Ga", 0.1653, 0.6668, 0.538], ["Ga", 0.3313, 0.0004, 0.5377], ["Ga", 0.1658, 0.1653, 0.5386], ["Ga", 0.3337, 0.5002, 0.5379], ["Ga", 0.5001, 0.8315, 0.5372], ["Ga", 0.5002, 0.3337, 0.5391], ["Ga", 0.6675, 0.6666, 0.5386], ["Ga", 0.8342, 0.9995, 0.5383], ["Ga", 0.6681, 0.1687, 0.5374], ["Ga", 0.8332, 0.4998, 0.5384], ["Ga", 0.0002, 0.8346, 0.5385], ["Ga", 0.0006, 0.334, 0.5377], ["N", 0.0, 0.5, 0.5246], ["N", 0.1667, 0.8333, 0.5246], ["N", 0.0, 0.0, 0.5246], ["N", 0.1667, 0.3333, 0.5246], ["N", 0.3333, 0.6667, 0.5246], ["N", 0.3333, 0.1667, 0.5246], ["N", 0.5, 0.5, 0.5246], ["N", 0.6667, 0.8333, 0.5246], ["N", 0.5, 0.0, 0.5246], ["N", 0.6667, 0.3333, 0.5246], ["N", 0.8333, 0.6667, 0.5246], ["N", 0.8333, 0.1667, 0.5246], ["Ga", 0.0, 0.5, 0.4832], ["Ga", 0.1667, 0.8333, 0.4832], ["Ga", 0.0, 0.0, 0.4832], ["Ga", 0.1667, 0.3333, 0.4832], ["Ga", 0.3333, 0.6667, 0.4832], ["Ga", 0.3333, 0.1667, 0.4832], ["Ga", 0.5, 0.5, 0.4832], ["Ga", 0.6667, 0.8333, 0.4832], ["Ga", 0.5, 0.0, 0.4832], ["Ga", 0.6667, 0.3333, 0.4832], ["Ga", 0.8333, 0.6667, 0.4832], ["Ga", 0.8333, 0.1667, 0.4832], ["N", 0.1667, 0.6667, 0.4697], ["N", 0.3333, 1.0, 0.4697], ["N", 0.1667, 0.1667, 0.4697], ["N", 0.3333, 0.5, 0.4697], ["N", 0.5, 0.8333, 0.4697], ["N", 0.5, 0.3333, 0.4697], ["N", 0.6667, 0.6667, 0.4697], ["N", 0.8333, 1.0, 0.4697], ["N", 0.6667, 0.1667, 0.4697], ["N", 0.8333, 0.5, 0.4697], ["N", 0.0, 0.8333, 0.4697], ["N", 1.0, 0.3333, 0.4697], ["Ga", 0.1667, 0.6667, 0.4283], ["Ga", 0.3333, 1.0, 0.4283], ["Ga", 0.1667, 0.1667, 0.4283], ["Ga", 0.3333, 0.5, 0.4283], ["Ga", 0.5, 0.8333, 0.4283], ["Ga", 0.5, 0.3333, 0.4283], ["Ga", 0.6667, 0.6667, 0.4283], ["Ga", 0.8333, 1.0, 0.4283], ["Ga", 0.6667, 0.1667, 0.4283], ["Ga", 0.8333, 0.5, 0.4283], ["Ga", 0.0, 0.8333, 0.4283], ["Ga", 1.0, 0.3333, 0.4283], ["N", 0.0, 0.5, 0.4148], ["N", 0.1667, 0.8333, 0.4148], ["N", 0.0, 0.0, 0.4148], ["N", 0.1667, 0.3333, 0.4148], ["N", 0.3333, 0.6667, 0.4148], ["N", 0.3333, 0.1667, 0.4148], ["N", 0.5, 0.5, 0.4148], ["N", 0.6667, 0.8333, 0.4148], ["N", 0.5, 0.0, 0.4148], ["N", 0.6667, 0.3333, 0.4148], ["N", 0.8333, 0.6667, 0.4148], ["N", 0.8333, 0.1667, 0.4148], ["Ga", 0.0, 0.5, 0.3734], ["Ga", 0.1667, 0.8333, 0.3734], ["Ga", 0.0, 0.0, 0.3734], ["Ga", 0.1667, 0.3333, 0.3734], ["Ga", 0.3333, 0.6667, 0.3734], ["Ga", 0.3333, 0.1667, 0.3734], ["Ga", 0.5, 0.5, 0.3734], ["Ga", 0.6667, 0.8333, 0.3734], ["Ga", 0.5, 0.0, 0.3734], ["Ga", 0.6667, 0.3333, 0.3734], ["Ga", 0.8333, 0.6667, 0.3734], ["Ga", 0.8333, 0.1667, 0.3734], ["N", 0.1667, 0.6667, 0.3599], ["N", 0.3333, 1.0, 0.3599], ["N", 0.1667, 0.1667, 0.3599], ["N", 0.3333, 0.5, 0.3599], ["N", 0.5, 0.8333, 0.3599], ["N", 0.5, 0.3333, 0.3599], ["N", 0.6667, 0.6667, 0.3599], ["N", 0.8333, 1.0, 0.3599], ["N", 0.6667, 0.1667, 0.3599], ["N", 0.8333, 0.5, 0.3599], ["N", 0.0, 0.8333, 0.3599], ["N", 1.0, 0.3333, 0.3599], ["H", 0.3333, 1.0, 0.3383], ["H", 0.1667, 0.1667, 0.3383], ["H", 0.3333, 0.5, 0.3383], ["H", 0.5, 0.8333, 0.3383], ["H", 0.6667, 0.6667, 0.3383], ["H", 0.6667, 0.1667, 0.3383], ["H", 0.8333, 0.5, 0.3383], ["H", 0.0, 0.8333, 0.3383], ["H", 1.0, 0.3333, 0.3383], ["Ga", 0.996, 0.4966, 0.9989], ["Ga", 0.1625, 0.8311, 0.999], ["Ga", 0.9984, 0.9988, 0.0003], ["Ga", 0.1669, 0.334, 0.0007], ["Ga", 0.3305, 0.6666, 0.9989], ["Ga", 0.3328, 0.1676, 0.9986], ["Ga", 0.4985, 0.4975, 0.0028], ["Ga", 0.6604, 0.8263, 0.003], ["Ga", 0.4995, 0.9974, 0.9983], ["Ga", 0.6635, 0.3292, 0.9992], ["Ga", 0.8289, 0.6619, 0.0004], ["Ga", 0.8307, 0.1595, 0.999], ["N", 0.1624, 0.6646, 0.0127], ["N", 0.3314, 0.9978, 0.012], ["N", 0.1664, 0.1657, 0.0135], ["N", 0.3322, 0.5017, 0.014], ["N", 0.4947, 0.8316, 0.0139], ["N", 0.4985, 0.3297, 0.014], ["N", 0.6659, 0.6631, 0.0153], ["N", 0.8302, 0.9954, 0.0138], ["N", 0.6653, 0.1628, 0.0128], ["N", 0.8302, 0.4964, 0.0132], ["N", 0.9971, 0.8302, 0.0131], ["N", 0.996, 0.3294, 0.0128], ["Ga", 0.1661, 0.6664, 0.0542], ["Ga", 0.3333, 0.9998, 0.0539], ["Ga", 0.1673, 0.1667, 0.0546], ["Ga", 0.3331, 0.5008, 0.055], ["Ga", 0.4984, 0.8332, 0.0549], ["Ga", 0.4999, 0.3322, 0.0549], ["Ga", 0.6672, 0.6662, 0.0558], ["Ga", 0.8335, 0.0002, 0.055], ["Ga", 0.6664, 0.1659, 0.0542], ["Ga", 0.833, 0.4993, 0.0545], ["Ga", 0.9999, 0.8329, 0.0546], ["Ga", 0.9992, 0.3329, 0.0543], ["N", 0.0, 0.5, 0.0684], ["N", 0.1667, 0.8333, 0.0684], ["N", 0.0, 0.0, 0.0684], ["N", 0.1667, 0.3333, 0.0684], ["N", 0.3333, 0.6667, 0.0684], ["N", 0.3333, 0.1667, 0.0684], ["N", 0.5, 0.5, 0.0684], ["N", 0.6667, 0.8333, 0.0684], ["N", 0.5, 0.0, 0.0684], ["N", 0.6667, 0.3333, 0.0684], ["N", 0.8333, 0.6667, 0.0684], ["N", 0.8333, 0.1667, 0.0684], ["Ga", 0.0, 0.5, 0.1098], ["Ga", 0.1667, 0.8333, 0.1098], ["Ga", 0.0, 0.0, 0.1098], ["Ga", 0.1667, 0.3333, 0.1098], ["Ga", 0.3333, 0.6667, 0.1098], ["Ga", 0.3333, 0.1667, 0.1098], ["Ga", 0.5, 0.5, 0.1098], ["Ga", 0.6667, 0.8333, 0.1098], ["Ga", 0.5, 0.0, 0.1098], ["Ga", 0.6667, 0.3333, 0.1098], ["Ga", 0.8333, 0.6667, 0.1098], ["Ga", 0.8333, 0.1667, 0.1098], ["N", 0.1667, 0.6667, 0.1233], ["N", 0.3333, 1.0, 0.1233], ["N", 0.1667, 0.1667, 0.1233], ["N", 0.3333, 0.5, 0.1233], ["N", 0.5, 0.8333, 0.1233], ["N", 0.5, 0.3333, 0.1233], ["N", 0.6667, 0.6667, 0.1233], ["N", 0.8333, 1.0, 0.1233], ["N", 0.6667, 0.1667, 0.1233], ["N", 0.8333, 0.5, 0.1233], ["N", 0.0, 0.8333, 0.1233], ["N", 1.0, 0.3333, 0.1233], ["Ga", 0.1667, 0.6667, 0.1647], ["Ga", 0.3333, 1.0, 0.1647], ["Ga", 0.1667, 0.1667, 0.1647], ["Ga", 0.3333, 0.5, 0.1647], ["Ga", 0.5, 0.8333, 0.1647], ["Ga", 0.5, 0.3333, 0.1647], ["Ga", 0.6667, 0.6667, 0.1647], ["Ga", 0.8333, 1.0, 0.1647], ["Ga", 0.6667, 0.1667, 0.1647], ["Ga", 0.8333, 0.5, 0.1647], ["Ga", 0.0, 0.8333, 0.1647], ["Ga", 1.0, 0.3333, 0.1647], ["N", 0.0, 0.5, 0.1782], ["N", 0.1667, 0.8333, 0.1782], ["N", 0.0, 0.0, 0.1782], ["N", 0.1667, 0.3333, 0.1782], ["N", 0.3333, 0.6667, 0.1782], ["N", 0.3333, 0.1667, 0.1782], ["N", 0.5, 0.5, 0.1782], ["N", 0.6667, 0.8333, 0.1782], ["N", 0.5, 0.0, 0.1782], ["N", 0.6667, 0.3333, 0.1782], ["N", 0.8333, 0.6667, 0.1782], ["N", 0.8333, 0.1667, 0.1782], ["Ga", 0.0, 0.5, 0.2196], ["Ga", 0.1667, 0.8333, 0.2196], ["Ga", 0.0, 0.0, 0.2196], ["Ga", 0.1667, 0.3333, 0.2196], ["Ga", 0.3333, 0.6667, 0.2196], ["Ga", 0.3333, 0.1667, 0.2196], ["Ga", 0.5, 0.5, 0.2196], ["Ga", 0.6667, 0.8333, 0.2196], ["Ga", 0.5, 0.0, 0.2196], ["Ga", 0.6667, 0.3333, 0.2196], ["Ga", 0.8333, 0.6667, 0.2196], ["Ga", 0.8333, 0.1667, 0.2196], ["N", 0.1667, 0.6667, 0.2331], ["N", 0.3333, 1.0, 0.2331], ["N", 0.1667, 0.1667, 0.2331], ["N", 0.3333, 0.5, 0.2331], ["N", 0.5, 0.8333, 0.2331], ["N", 0.5, 0.3333, 0.2331], ["N", 0.6667, 0.6667, 0.2331], ["N", 0.8333, 1.0, 0.2331], ["N", 0.6667, 0.1667, 0.2331], ["N", 0.8333, 0.5, 0.2331], ["N", 0.0, 0.8333, 0.2331], ["N", 1.0, 0.3333, 0.2331], ["H", 0.3333, 1.0, 0.2546], ["H", 0.1667, 0.1667, 0.2546], ["H", 0.3333, 0.5, 0.2546], ["H", 0.5, 0.8333, 0.2546], ["H", 0.6667, 0.6667, 0.2546], ["H", 0.6667, 0.1667, 0.2546], ["H", 0.8333, 0.5, 0.2546], ["H", 0.0, 0.8333, 0.2546], ["H", 1.0, 0.3333, 0.2546], ["O", 0.8889, 0.3407, 0.7796], ["Y", 0.9887, 0.4517, 0.8204], ["O", 0.7011, 0.5471, 0.7354], ["Y", 0.0434, 0.666, 0.6575], ["O", 0.1371, 0.0135, 0.9058], ["O", 0.439, 0.1711, 0.9011], ["Y", 0.3341, 0.3428, 0.6606], ["Y", 0.831, 0.3139, 0.936], ["O", 0.6747, 0.3292, 0.6338], ["Y", 0.0817, 0.2634, 0.7162], ["Y", 0.7433, 0.2702, 0.6764], ["O", 0.8146, 0.6659, 0.9608], ["Ga", 0.6064, 0.2142, 0.8853], ["Ga", 0.6256, 0.8362, 0.7249], ["O", 0.312, 0.6589, 0.9599], ["O", 0.9944, 0.298, 0.9122], ["O", 0.2065, 0.7728, 0.7499], ["Y", 0.3407, 0.0032, 0.9356], ["Y", 0.4129, 0.0401, 0.8207], ["Y", 0.3471, 0.7183, 0.8709], ["O", 0.3194, 0.1711, 0.633], ["O", 0.5971, 0.123, 0.852], ["O", 0.3609, 0.7756, 0.6902], ["Ga", 0.3037, 0.6106, 0.7116], ["O", 0.481, 0.6819, 0.7931], ["Y", 0.6866, 0.8728, 0.8075], ["O", 0.5021, 0.9867, 0.9587], ["O", 0.5498, 0.9487, 0.7338], ["O", 0.6543, 0.8444, 0.6315], ["Y", 0.971, 0.8356, 0.9338], ["O", 0.4566, 0.6703, 0.7359], ["Y", 0.3226, 0.5035, 0.8169], ["O", 0.3506, 0.1763, 0.9597], ["Ga", 0.2818, 0.2202, 0.7764], ["O", 0.1151, 0.2279, 0.8688], ["O", 0.7187, 0.8439, 0.7576], ["O", 0.4769, 0.6416, 0.8506], ["O", 0.8706, 0.6669, 0.6311], ["O", 0.9514, 0.6084, 0.8042], ["O", 0.7106, 0.8127, 0.6931], ["O", 0.1687, 0.3371, 0.6303], ["O", 0.9662, 0.8591, 0.744], ["O", 0.7108, 0.389, 0.9022], ["O", 0.8236, 0.1387, 0.9594], ["Y", 0.344, 0.5081, 0.9358], ["Y", 0.6569, 0.9533, 0.9352], ["Ga", 0.8571, 0.5305, 0.8811], ["O", 0.9421, 0.2632, 0.68], ["Y", 0.147, 0.6539, 0.9332], ["O", 0.7709, 0.9585, 0.8504], ["Y", 0.6627, 0.7151, 0.8767], ["O", 0.5577, 0.8531, 0.8909], ["Ga", 0.9288, 0.9942, 0.7579], ["O", 0.99, 0.6825, 0.9016], ["O", 0.6982, 0.1285, 0.903], ["O", 0.1824, 0.3446, 0.9621], ["O", 0.2263, 0.5514, 0.9026], ["O", 0.1398, 0.1404, 0.7492], ["O", 0.8812, 0.1047, 0.7345], ["O", 0.3216, 0.0744, 0.7802], ["Ga", 0.8728, 0.6954, 0.8233], ["Y", 0.6809, 0.5088, 0.6515], ["O", 0.3008, 0.3129, 0.9126], ["O", 0.2693, 0.0955, 0.8511], ["Y", 0.055, 0.088, 0.8315], ["O", 0.5264, 0.3755, 0.6833], ["O", 0.9259, 0.4237, 0.8654], ["O", 0.2241, 0.2737, 0.8079], ["O", 0.6625, 0.322, 0.9604], ["Ga", 0.6654, 0.6737, 0.9452], ["O", 0.6943, 0.2558, 0.7227], ["Y", 0.521, 0.353, 0.9334], ["O", 0.6267, 0.794, 0.9647], ["Y", 0.4623, 0.7017, 0.6564], ["O", 0.8432, 0.5364, 0.6825], ["O", 0.1869, 0.5627, 0.7903], ["O", 0.5618, 0.571, 0.9131], ["Y", 0.8023, 0.9993, 0.6595], ["O", 0.0636, 0.829, 0.6904], ["O", 0.9062, 0.0328, 0.795], ["Ga", 0.0116, 0.3255, 0.644], ["O", 0.9847, 0.4939, 0.9598], ["O", 0.8423, 0.1761, 0.6302], ["O", 0.5004, 0.5264, 0.6329], ["O", 0.0011, 0.0033, 0.9616], ["O", 0.5559, 0.9819, 0.7935], ["Y", 0.0804, 0.1802, 0.9329], ["O", 0.0022, 0.8684, 0.8379], ["Y", 0.1509, 0.8728, 0.8702], ["Y", 0.5983, 0.6031, 0.7672], ["O", 0.1759, 0.4978, 0.8475], ["O", 0.1332, 0.4867, 0.7266], ["O", 0.0014, 0.479, 0.6321], ["O", 0.6213, 0.0386, 0.6754], ["O", 0.7814, 0.8325, 0.917], ["Y", 0.5422, 0.3255, 0.7253], ["O", 0.3139, 0.6878, 0.6294], ["O", 0.1531, 0.8319, 0.9586], ["O", 0.2796, 0.8354, 0.9027], ["O", 0.3249, 0.5092, 0.6834], ["O", 0.7812, 0.6083, 0.8578], ["Y", 0.1937, 0.9551, 0.7372], ["O", 0.1663, 0.8509, 0.632], ["O", 0.7289, 0.6962, 0.805], ["O", 0.4381, 0.3749, 0.762], ["O", 0.51, 0.5046, 0.9638], ["O", 0.9776, 0.996, 0.6349], ["O", 0.3772, 0.0646, 0.708], ["Ga", 0.67, 0.0171, 0.8704], ["Y", 0.3923, 0.7869, 0.7698], ["Y", 0.1537, 0.0059, 0.6594], ["O", 0.2959, 0.8447, 0.8411], ["Ga", 0.0909, 0.3879, 0.8802], ["O", 0.1647, 0.1777, 0.686], ["Y", 0.7363, 0.1509, 0.7574], ["Ga", 0.4684, 0.9682, 0.7001], ["Y", 0.039, 0.5567, 0.76], ["Y", 0.8491, 0.7188, 0.7097], ["Ga", 0.2581, 0.1833, 0.8843]]}, "structure_after_r2scan": {"lattice_angstrom": [[9.567, 5.524, 0.0], [-9.567, 5.524, 0.0], [0.0, 0.0, 47.315]], "sites_fractional": [["Ga", 0.9992, 0.4985, 0.5927], ["Ga", 0.1673, 0.837, 0.5933], ["Ga", 0.9979, 0.0015, 0.5953], ["Ga", 0.1705, 0.3346, 0.5915], ["Ga", 0.3258, 0.667, 0.5927], ["Ga", 0.3344, 0.1705, 0.5948], ["Ga", 0.5009, 0.5069, 0.5935], ["Ga", 0.6678, 0.8356, 0.5934], ["Ga", 0.4996, 0.9991, 0.5863], ["Ga", 0.6685, 0.3338, 0.5952], ["Ga", 0.8435, 0.6726, 0.593], ["Ga", 0.8347, 0.1675, 0.5919], ["N", 0.1613, 0.6682, 0.5788], ["N", 0.3353, 0.0043, 0.5796], ["N", 0.1662, 0.1652, 0.5797], ["N", 0.3352, 0.5042, 0.5791], ["N", 0.4992, 0.8321, 0.5788], ["N", 0.5024, 0.3376, 0.5809], ["N", 0.6717, 0.6703, 0.5803], ["N", 0.8331, 0.0008, 0.5794], ["N", 0.6669, 0.1682, 0.5797], ["N", 0.8329, 0.4987, 0.5796], ["N", 0.0034, 0.8407, 0.5792], ["N", 0.0018, 0.3341, 0.5788], ["Ga", 0.1654, 0.6668, 0.5381], ["Ga", 0.3316, 0.0006, 0.5378], ["Ga", 0.1659, 0.1655, 0.5387], ["Ga", 0.3339, 0.5004, 0.5381], ["Ga", 0.5001, 0.8315, 0.5374], ["Ga", 0.5003, 0.334, 0.5392], ["Ga", 0.6677, 0.6669, 0.5387], ["Ga", 0.8341, 0.9997, 0.5384], ["Ga", 0.6683, 0.1689, 0.5376], ["Ga", 0.8334, 0.5, 0.5385], ["Ga", 0.0002, 0.8347, 0.5384], ["Ga", 0.0008, 0.3341, 0.5379], ["N", 0.0, 0.5, 0.5246], ["N", 0.1667, 0.8333, 0.5246], ["N", 0.0, 0.0, 0.5246], ["N", 0.1667, 0.3333, 0.5246], ["N", 0.3333, 0.6667, 0.5246], ["N", 0.3333, 0.1667, 0.5246], ["N", 0.5, 0.5, 0.5246], ["N", 0.6667, 0.8333, 0.5246], ["N", 0.5, 0.0, 0.5246], ["N", 0.6667, 0.3333, 0.5246], ["N", 0.8333, 0.6667, 0.5246], ["N", 0.8333, 0.1667, 0.5246], ["Ga", 0.0, 0.5, 0.4832], ["Ga", 0.1667, 0.8333, 0.4832], ["Ga", 0.0, 0.0, 0.4832], ["Ga", 0.1667, 0.3333, 0.4832], ["Ga", 0.3333, 0.6667, 0.4832], ["Ga", 0.3333, 0.1667, 0.4832], ["Ga", 0.5, 0.5, 0.4832], ["Ga", 0.6667, 0.8333, 0.4832], ["Ga", 0.5, 0.0, 0.4832], ["Ga", 0.6667, 0.3333, 0.4832], ["Ga", 0.8333, 0.6667, 0.4832], ["Ga", 0.8333, 0.1667, 0.4832], ["N", 0.1667, 0.6667, 0.4697], ["N", 0.3333, 1.0, 0.4697], ["N", 0.1667, 0.1667, 0.4697], ["N", 0.3333, 0.5, 0.4697], ["N", 0.5, 0.8333, 0.4697], ["N", 0.5, 0.3333, 0.4697], ["N", 0.6667, 0.6667, 0.4697], ["N", 0.8333, 1.0, 0.4697], ["N", 0.6667, 0.1667, 0.4697], ["N", 0.8333, 0.5, 0.4697], ["N", 0.0, 0.8333, 0.4697], ["N", 1.0, 0.3333, 0.4697], ["Ga", 0.1667, 0.6667, 0.4283], ["Ga", 0.3333, 1.0, 0.4283], ["Ga", 0.1667, 0.1667, 0.4283], ["Ga", 0.3333, 0.5, 0.4283], ["Ga", 0.5, 0.8333, 0.4283], ["Ga", 0.5, 0.3333, 0.4283], ["Ga", 0.6667, 0.6667, 0.4283], ["Ga", 0.8333, 1.0, 0.4283], ["Ga", 0.6667, 0.1667, 0.4283], ["Ga", 0.8333, 0.5, 0.4283], ["Ga", 0.0, 0.8333, 0.4283], ["Ga", 1.0, 0.3333, 0.4283], ["N", 0.0, 0.5, 0.4148], ["N", 0.1667, 0.8333, 0.4148], ["N", 0.0, 0.0, 0.4148], ["N", 0.1667, 0.3333, 0.4148], ["N", 0.3333, 0.6667, 0.4148], ["N", 0.3333, 0.1667, 0.4148], ["N", 0.5, 0.5, 0.4148], ["N", 0.6667, 0.8333, 0.4148], ["N", 0.5, 0.0, 0.4148], ["N", 0.6667, 0.3333, 0.4148], ["N", 0.8333, 0.6667, 0.4148], ["N", 0.8333, 0.1667, 0.4148], ["Ga", 0.0, 0.5, 0.3734], ["Ga", 0.1667, 0.8333, 0.3734], ["Ga", 0.0, 0.0, 0.3734], ["Ga", 0.1667, 0.3333, 0.3734], ["Ga", 0.3333, 0.6667, 0.3734], ["Ga", 0.3333, 0.1667, 0.3734], ["Ga", 0.5, 0.5, 0.3734], ["Ga", 0.6667, 0.8333, 0.3734], ["Ga", 0.5, 0.0, 0.3734], ["Ga", 0.6667, 0.3333, 0.3734], ["Ga", 0.8333, 0.6667, 0.3734], ["Ga", 0.8333, 0.1667, 0.3734], ["N", 0.1667, 0.6667, 0.3599], ["N", 0.3333, 1.0, 0.3599], ["N", 0.1667, 0.1667, 0.3599], ["N", 0.3333, 0.5, 0.3599], ["N", 0.5, 0.8333, 0.3599], ["N", 0.5, 0.3333, 0.3599], ["N", 0.6667, 0.6667, 0.3599], ["N", 0.8333, 1.0, 0.3599], ["N", 0.6667, 0.1667, 0.3599], ["N", 0.8333, 0.5, 0.3599], ["N", 0.0, 0.8333, 0.3599], ["N", 1.0, 0.3333, 0.3599], ["H", 0.3333, 1.0, 0.3383], ["H", 0.1667, 0.1667, 0.3383], ["H", 0.3333, 0.5, 0.3383], ["H", 0.5, 0.8333, 0.3383], ["H", 0.6667, 0.6667, 0.3383], ["H", 0.6667, 0.1667, 0.3383], ["H", 0.8333, 0.5, 0.3383], ["H", 0.0, 0.8333, 0.3383], ["H", 1.0, 0.3333, 0.3383], ["Ga", 0.9981, 0.4978, 0.9992], ["Ga", 0.1649, 0.8319, 0.9992], ["Ga", 0.0007, 1.0, 0.0002], ["Ga", 0.1687, 0.3343, 0.0007], ["Ga", 0.3326, 0.6672, 0.9992], ["Ga", 0.3353, 0.1685, 0.9987], ["Ga", 0.5006, 0.4983, 0.0029], ["Ga", 0.6623, 0.8271, 0.0031], ["Ga", 0.5018, 0.9982, 0.9986], ["Ga", 0.6659, 0.3302, 0.9995], ["Ga", 0.831, 0.6631, 0.0006], ["Ga", 0.8326, 0.1607, 0.9992], ["N", 0.1645, 0.6655, 0.0129], ["N", 0.3336, 0.9986, 0.0121], ["N", 0.1684, 0.1665, 0.0135], ["N", 0.3341, 0.5021, 0.0141], ["N", 0.4968, 0.8322, 0.014], ["N", 0.5008, 0.3308, 0.0141], ["N", 0.6678, 0.6641, 0.0153], ["N", 0.8322, 0.9962, 0.0137], ["N", 0.6673, 0.1637, 0.013], ["N", 0.8324, 0.4978, 0.0133], ["N", 0.9993, 0.8315, 0.0131], ["N", 0.9982, 0.3304, 0.0128], ["Ga", 0.1663, 0.6666, 0.0543], ["Ga", 0.3336, 0.9999, 0.0539], ["Ga", 0.1675, 0.1668, 0.0546], ["Ga", 0.3332, 0.5007, 0.055], ["Ga", 0.4986, 0.8334, 0.0549], ["Ga", 0.5001, 0.3323, 0.055], ["Ga", 0.6673, 0.6663, 0.0558], ["Ga", 0.8337, 0.0003, 0.0549], ["Ga", 0.6666, 0.166, 0.0543], ["Ga", 0.8331, 0.4995, 0.0545], ["Ga", 0.0001, 0.8331, 0.0545], ["Ga", 0.9995, 0.333, 0.0543], ["N", 0.0, 0.5, 0.0684], ["N", 0.1667, 0.8333, 0.0684], ["N", 0.0, 0.0, 0.0684], ["N", 0.1667, 0.3333, 0.0684], ["N", 0.3333, 0.6667, 0.0684], ["N", 0.3333, 0.1667, 0.0684], ["N", 0.5, 0.5, 0.0684], ["N", 0.6667, 0.8333, 0.0684], ["N", 0.5, 0.0, 0.0684], ["N", 0.6667, 0.3333, 0.0684], ["N", 0.8333, 0.6667, 0.0684], ["N", 0.8333, 0.1667, 0.0684], ["Ga", 0.0, 0.5, 0.1098], ["Ga", 0.1667, 0.8333, 0.1098], ["Ga", 0.0, 0.0, 0.1098], ["Ga", 0.1667, 0.3333, 0.1098], ["Ga", 0.3333, 0.6667, 0.1098], ["Ga", 0.3333, 0.1667, 0.1098], ["Ga", 0.5, 0.5, 0.1098], ["Ga", 0.6667, 0.8333, 0.1098], ["Ga", 0.5, 0.0, 0.1098], ["Ga", 0.6667, 0.3333, 0.1098], ["Ga", 0.8333, 0.6667, 0.1098], ["Ga", 0.8333, 0.1667, 0.1098], ["N", 0.1667, 0.6667, 0.1233], ["N", 0.3333, 1.0, 0.1233], ["N", 0.1667, 0.1667, 0.1233], ["N", 0.3333, 0.5, 0.1233], ["N", 0.5, 0.8333, 0.1233], ["N", 0.5, 0.3333, 0.1233], ["N", 0.6667, 0.6667, 0.1233], ["N", 0.8333, 1.0, 0.1233], ["N", 0.6667, 0.1667, 0.1233], ["N", 0.8333, 0.5, 0.1233], ["N", 0.0, 0.8333, 0.1233], ["N", 1.0, 0.3333, 0.1233], ["Ga", 0.1667, 0.6667, 0.1647], ["Ga", 0.3333, 1.0, 0.1647], ["Ga", 0.1667, 0.1667, 0.1647], ["Ga", 0.3333, 0.5, 0.1647], ["Ga", 0.5, 0.8333, 0.1647], ["Ga", 0.5, 0.3333, 0.1647], ["Ga", 0.6667, 0.6667, 0.1647], ["Ga", 0.8333, 1.0, 0.1647], ["Ga", 0.6667, 0.1667, 0.1647], ["Ga", 0.8333, 0.5, 0.1647], ["Ga", 0.0, 0.8333, 0.1647], ["Ga", 1.0, 0.3333, 0.1647], ["N", 0.0, 0.5, 0.1782], ["N", 0.1667, 0.8333, 0.1782], ["N", 0.0, 0.0, 0.1782], ["N", 0.1667, 0.3333, 0.1782], ["N", 0.3333, 0.6667, 0.1782], ["N", 0.3333, 0.1667, 0.1782], ["N", 0.5, 0.5, 0.1782], ["N", 0.6667, 0.8333, 0.1782], ["N", 0.5, 0.0, 0.1782], ["N", 0.6667, 0.3333, 0.1782], ["N", 0.8333, 0.6667, 0.1782], ["N", 0.8333, 0.1667, 0.1782], ["Ga", 0.0, 0.5, 0.2196], ["Ga", 0.1667, 0.8333, 0.2196], ["Ga", 0.0, 0.0, 0.2196], ["Ga", 0.1667, 0.3333, 0.2196], ["Ga", 0.3333, 0.6667, 0.2196], ["Ga", 0.3333, 0.1667, 0.2196], ["Ga", 0.5, 0.5, 0.2196], ["Ga", 0.6667, 0.8333, 0.2196], ["Ga", 0.5, 0.0, 0.2196], ["Ga", 0.6667, 0.3333, 0.2196], ["Ga", 0.8333, 0.6667, 0.2196], ["Ga", 0.8333, 0.1667, 0.2196], ["N", 0.1667, 0.6667, 0.2331], ["N", 0.3333, 1.0, 0.2331], ["N", 0.1667, 0.1667, 0.2331], ["N", 0.3333, 0.5, 0.2331], ["N", 0.5, 0.8333, 0.2331], ["N", 0.5, 0.3333, 0.2331], ["N", 0.6667, 0.6667, 0.2331], ["N", 0.8333, 1.0, 0.2331], ["N", 0.6667, 0.1667, 0.2331], ["N", 0.8333, 0.5, 0.2331], ["N", 0.0, 0.8333, 0.2331], ["N", 1.0, 0.3333, 0.2331], ["H", 0.3333, 1.0, 0.2546], ["H", 0.1667, 0.1667, 0.2546], ["H", 0.3333, 0.5, 0.2546], ["H", 0.5, 0.8333, 0.2546], ["H", 0.6667, 0.6667, 0.2546], ["H", 0.6667, 0.1667, 0.2546], ["H", 0.8333, 0.5, 0.2546], ["H", 0.0, 0.8333, 0.2546], ["H", 1.0, 0.3333, 0.2546], ["O", 0.8996, 0.3479, 0.7797], ["Y", 0.9981, 0.4539, 0.8207], ["O", 0.7156, 0.5548, 0.7359], ["Y", 0.0476, 0.6696, 0.6569], ["O", 0.1469, 0.0145, 0.9064], ["O", 0.4457, 0.1746, 0.9014], ["Y", 0.34, 0.3442, 0.6608], ["Y", 0.8365, 0.3171, 0.9361], ["O", 0.6786, 0.3354, 0.6341], ["Y", 0.094, 0.2715, 0.7163], ["Y", 0.7564, 0.2808, 0.6764], ["O", 0.82, 0.6704, 0.9612], ["Ga", 0.6132, 0.2178, 0.8854], ["Ga", 0.6377, 0.8411, 0.7252], ["O", 0.3158, 0.6593, 0.9603], ["O", 0.0007, 0.3018, 0.9123], ["O", 0.2192, 0.7809, 0.7508], ["Y", 0.3453, 0.0049, 0.9358], ["Y", 0.421, 0.0411, 0.8209], ["Y", 0.3549, 0.7198, 0.8716], ["O", 0.3238, 0.1729, 0.6331], ["O", 0.6026, 0.1246, 0.8524], ["O", 0.3785, 0.7833, 0.6913], ["Ga", 0.3154, 0.6156, 0.7122], ["O", 0.4935, 0.6879, 0.7935], ["Y", 0.6994, 0.8796, 0.8074], ["O", 0.506, 0.988, 0.9591], ["O", 0.5652, 0.9555, 0.7345], ["O", 0.6551, 0.8481, 0.6319], ["Y", 0.9772, 0.8372, 0.9339], ["O", 0.4696, 0.6746, 0.7362], ["Y", 0.3339, 0.5094, 0.8173], ["O", 0.3573, 0.1783, 0.9601], ["Ga", 0.2948, 0.2279, 0.7769], ["O", 0.1225, 0.227, 0.8697], ["O", 0.7321, 0.8501, 0.7578], ["O", 0.484, 0.6435, 0.8514], ["O", 0.8742, 0.6703, 0.631], ["O", 0.9629, 0.613, 0.8052], ["O", 0.7236, 0.8196, 0.6934], ["O", 0.174, 0.3385, 0.6305], ["O", 0.9805, 0.8673, 0.7441], ["O", 0.7168, 0.3923, 0.9025], ["O", 0.8269, 0.1418, 0.9596], ["Y", 0.3498, 0.5096, 0.9362], ["Y", 0.6615, 0.956, 0.9355], ["Ga", 0.863, 0.5333, 0.8811], ["O", 0.9532, 0.2713, 0.6804], ["Y", 0.1521, 0.6545, 0.9333], ["O", 0.7744, 0.9578, 0.851], ["Y", 0.6715, 0.7212, 0.8768], ["O", 0.5643, 0.8559, 0.8916], ["Ga", 0.9424, 0.0019, 0.7581], ["O", 0.9963, 0.6839, 0.902], ["O", 0.7028, 0.1312, 0.9034], ["O", 0.1862, 0.3445, 0.9622], ["O", 0.2333, 0.553, 0.903], ["O", 0.1538, 0.1501, 0.7496], ["O", 0.8954, 0.1134, 0.735], ["O", 0.3283, 0.0781, 0.7813], ["Ga", 0.8825, 0.6996, 0.8238], ["Y", 0.686, 0.5148, 0.6521], ["O", 0.3078, 0.3143, 0.9132], ["O", 0.2788, 0.097, 0.8517], ["Y", 0.0702, 0.0925, 0.8318], ["O", 0.5323, 0.3824, 0.6839], ["O", 0.9322, 0.4282, 0.8653], ["O", 0.2383, 0.2802, 0.8087], ["O", 0.6688, 0.3246, 0.9607], ["Ga", 0.6715, 0.6779, 0.9451], ["O", 0.7084, 0.2651, 0.7227], ["Y", 0.5279, 0.3565, 0.9337], ["O", 0.6307, 0.7962, 0.9648], ["Y", 0.4649, 0.7022, 0.6564], ["O", 0.8505, 0.5398, 0.6825], ["O", 0.1984, 0.5697, 0.7914], ["O", 0.5681, 0.5753, 0.9133], ["Y", 0.8058, 0.0028, 0.6597], ["O", 0.0717, 0.8323, 0.6897], ["O", 0.921, 0.038, 0.7956], ["Ga", 0.0178, 0.3286, 0.6441], ["O", 0.9894, 0.4954, 0.9601], ["O", 0.8468, 0.1801, 0.6307], ["O", 0.504, 0.5287, 0.6331], ["O", 0.0084, 0.0063, 0.9615], ["O", 0.5649, 0.9854, 0.7942], ["Y", 0.0857, 0.1816, 0.9325], ["O", 0.0113, 0.8718, 0.8388], ["Y", 0.1601, 0.8748, 0.8707], ["Y", 0.611, 0.609, 0.7677], ["O", 0.1841, 0.4976, 0.848], ["O", 0.1462, 0.4942, 0.7279], ["O", 0.0038, 0.4802, 0.6323], ["O", 0.6346, 0.049, 0.6764], ["O", 0.7891, 0.837, 0.9174], ["Y", 0.5548, 0.3324, 0.7256], ["O", 0.3136, 0.6857, 0.63], ["O", 0.1582, 0.8327, 0.9589], ["O", 0.2862, 0.8361, 0.9033], ["O", 0.3283, 0.5098, 0.6839], ["O", 0.7876, 0.6124, 0.8582], ["Y", 0.2084, 0.964, 0.7383], ["O", 0.1699, 0.8545, 0.6314], ["O", 0.7394, 0.7013, 0.8056], ["O", 0.4546, 0.38, 0.763], ["O", 0.5156, 0.5063, 0.9641], ["O", 0.9787, 0.9988, 0.6346], ["O", 0.3961, 0.0748, 0.7107], ["Ga", 0.6759, 0.0196, 0.8708], ["Y", 0.4053, 0.7921, 0.7701], ["Y", 0.1538, 0.0076, 0.6587], ["O", 0.3051, 0.8465, 0.8419], ["Ga", 0.1006, 0.3888, 0.8806], ["O", 0.1715, 0.1794, 0.6862], ["Y", 0.7497, 0.1599, 0.7571], ["Ga", 0.4834, 0.9767, 0.7012], ["Y", 0.052, 0.5658, 0.7611], ["Y", 0.8609, 0.7261, 0.7102], ["Ga", 0.2686, 0.185, 0.8849]]}, "definitions": "The barrier for holes is the channel's valence edge less the insulator's, and that for electrons is the insulator's conduction edge less the channel's. By our own rule, the glass's valence edge passes over one filled level for every 20 anions, which in oxides usually puts it 0.2 to 0.7 eV under the highest, and with nitrogen can put it further. Its conduction edge passes over up to as many empty levels that are spread over fewer than ten atoms.", "run_times": ["r²SCAN and HSE06 on the channel's crystal (4 atoms): 11 s on 16 vCPUs (Intel Xeon).", "melt, quench and vibrations of the glass with PET-MAD, 6 runs (100 atoms): 1,458 to 2,044 s each on 4 vCPUs (AMD EPYC).", "r²SCAN relaxation of the glass in the DFT code, 6 runs (100 atoms): 153 to 437 s each on 16 vCPUs (AMD EPYC, Intel Xeon).", "levels of the glass in the DFT code, once with HSE06 and twice with dielectric-dependent PBE0, 6 runs (100 atoms): 248 to 917 s each on 16 vCPUs (AMD EPYC, Intel Xeon).", "melt and quench of the insulator on the channel with PET-MAD, 10 runs (287 atoms): 673 to 2,195 s each on 16 vCPUs (AMD EPYC, Intel Xeon).", "r²SCAN relaxation of the stack in the DFT code, 10 runs (377 atoms): 387 to 1,108 s each on 16 vCPUs (Intel Xeon)."]}